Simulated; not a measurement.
{"material": "amorphous Hf₆₂Zr₂₁Al₁₇ oxide", "family": "amorphous high-κ oxides", "design": {"base": "Hf", "second": "Al", "second_percent": 17, "third": "Zr", "third_percent": 21, "fourth": null, "fourth_percent": 0, "nitrogen": 0}, "nominal_atomic_percent": {"Al": 5.83, "Hf": 21.27, "O": 65.69, "Zr": 7.2}, "method": "One cell of this glass, which learned potentials quenched from the melt and DFT then relaxed. One cell's values scatter about the glass's. Springs kept the hot anions from pairing. So fast a quench leaves more disorder than a real glass has, and the composition may really crystallise or unmix. VASP then calculated the cells in r²SCAN+rVV10 at one k-point, without spin. A cell counts as relaxed if no force is over 0.15 eV/Å. A learned potential proposes how the ions follow a strain or a field, and directions in which it slides are pinned. That can leave one cell's modulus a fifth too high. The moduli are Voigt's averages, an upper bound. Neighbours are counted within 1.32 times the cation's usual distance to its three nearest anions, and their means are over the cations. The mean bond length averages each kind of bond's median. The formation energy is from the elements' crystals and molecules, whose runs had their own cutoff and k-meshes, with no correction. The electrons' responses are plain r²SCAN's. The spectrum is of independent electrons on a finer mesh, with the empty bands raised by HSE06's shift. Tauc's line is fitted where α is 30,000 to 200,000 per cm, and no gap is given where it ends well below the cells' lowest transitions. The index is at 633 nm, from ε∞ in a finite field, with that spectrum's dispersion.", "check_against_measurements": {"summary": "Against measurements on dense films and bulk glasses of oxides and oxynitrides, this method's mean error, and its root-mean-square error in a change, were: density 1% low and 5% (45 cases); Young's modulus 18% low and 21% (29 cases); index 1% high and 3% (34 cases); dielectric constant κ 3% low and 37% (76 cases); Tauc gap 13% low and 23% (31 cases, and 1 with no value). Over amorphous materials of all sorts, they were 1% high and 2% for 50 bond lengths, and 1% high and 13% for 53 coordination numbers. No formation energy or thermal conductivity was compared.", "properties": {"density": {"bar": "met", "least_change_taken_as_resolved": "12%"}, "Young's modulus": {"bar": "missed, with an error in a change of 21% (23% among films), against a bar of 11% and 64% for predicting no change", "least_change_taken_as_resolved": "26%"}, "refractive index": {"bar": "missed, with an error in a change of 4.1% among films, against a bar of 3.5% and 19% for predicting no change", "least_change_taken_as_resolved": "7%"}, "dielectric constant κ": {"bar": "missed, with an error in a change of 37% (45% among films), against a bar of 15% and 90% for predicting no change", "least_change_taken_as_resolved": "57%"}, "Tauc gap": {"bar": "missed, with an error in a change of 23%, against a bar of 9% and 39% for predicting no change", "least_change_taken_as_resolved": "26%"}, "mean bond length": {"bar": "missed, with an error in a change of 2.7% among films, against a bar of 2% and 22% for predicting no change", "least_change_taken_as_resolved": "4%"}, "mean coordination number": {"bar": "missed, with an error in a change of 13% (15% among films), against a bar of 10% and 69% for predicting no change", "least_change_taken_as_resolved": "17%"}}}, "atoms_in_the_cell": {"Al": 6, "Hf": 21, "O": 65, "Zr": 7}, "density_g_per_cm3": 8.117, "youngs_modulus_gpa": 177.831, "mean_coordination": 6.412, "mean_bond_length_angstrom": 2.088, "formation_energy_ev_per_atom": -3.643, "static_dielectric_constant": 20.609, "refractive_index": 2.097, "tauc_gap_ev": 5.267, "bulk_modulus_gpa": 137.283, "shear_modulus_gpa": 69.243, "electronic_dielectric_constant": 4.268, "hse06_gap_between_levels_at_gamma_ev": 4.741, "failures": [], "structure_from_the_learned_potential": {"cubic_cell_side_angstrom": 10.478, "positions_angstrom": {"Al": [[7.46, 2.132, 10.428], [9.732, 5.202, 2.794], [8.175, 5.275, 10.314], [1.963, 0.618, 4.655], [9.458, 3.323, 8.563], [6.267, 7.678, 8.734]], "Hf": [[4.624, 8.767, 3.685], [1.632, 10.327, 1.547], [4.507, 5.177, 0.581], [5.606, 6.351, 5.635], [2.492, 8.555, 6.087], [9.726, 0.116, 5.666], [6.511, 1.008, 5.174], [0.991, 3.506, 5.763], [9.264, 2.32, 3.137], [1.51, 8.696, 9.099], [6.316, 3.855, 3.066], [8.48, 0.001, 8.51], [4.499, 1.286, 2.165], [4.762, 0.239, 7.906], [3.5, 5.721, 8.017], [0.998, 5.327, 0.337], [9.27, 8.051, 0.246], [4.002, 3.351, 5.452], [1.846, 2.922, 1.969], [6.082, 3.326, 8.157], [7.296, 6.902, 2.869]], "O": [[2.683, 8.727, 0.164], [2.788, 4.833, 1.69], [5.035, 7.002, 7.549], [0.505, 2.986, 7.722], [5.403, 9.26, 9.164], [6.104, 5.561, 1.861], [0.779, 6.335, 2.423], [2.871, 1.478, 0.78], [5.205, 6.947, 10.197], [1.191, 10.013, 5.947], [5.449, 10.084, 6.189], [5.666, 0.265, 0.876], [8.424, 0.486, 3.852], [1.56, 3.382, 10.316], [6.903, 5.345, 4.35], [6.467, 1.462, 8.999], [1.453, 7.324, 4.689], [1.083, 0.102, 9.922], [9.934, 5.548, 6.64], [8.191, 9.793, 0.064], [7.458, 6.325, 6.574], [7.125, 3.859, 10.056], [9.716, 4.658, 9.692], [7.8, 6.785, 9.421], [3.59, 1.8, 8.501], [0.459, 7.056, 9.994], [10.121, 0.486, 7.594], [8.808, 6.209, 1.245], [6.339, 7.833, 4.403], [0.18, 1.736, 4.782], [0.277, 8.816, 1.375], [9.834, 8.721, 8.723], [7.726, 1.747, 1.661], [2.755, 5.796, 9.86], [7.926, 0.611, 6.547], [8.256, 4.064, 2.486], [2.126, 3.971, 4.041], [9.961, 4.067, 4.386], [8.956, 1.886, 9.499], [2.488, 2.032, 5.792], [5.113, 2.352, 3.984], [2.608, 4.584, 6.588], [9.069, 6.463, 3.88], [9.48, 8.558, 5.525], [2.982, 9.652, 7.863], [5.395, 2.116, 6.601], [4.697, 4.391, 9.191], [5.021, 3.221, 1.523], [0.947, 9.9, 3.505], [5.195, 4.573, 6.693], [5.838, 0.041, 3.455], [6.124, 8.418, 1.945], [3.889, 7.336, 5.107], [0.148, 4.004, 1.853], [0.297, 1.483, 1.957], [3.345, 9.876, 4.756], [4.504, 4.971, 4.223], [2.64, 1.462, 3.192], [7.581, 2.845, 4.632], [3.814, 7.258, 2.452], [3.633, 9.821, 2.156], [2.084, 7.253, 7.649], [7.503, 8.699, 7.799], [8.022, 3.643, 7.463], [8.564, 8.504, 2.403]], "Zr": [[1.761, 1.816, 9.108], [2.696, 6.02, 3.569], [4.654, 8.785, 0.527], [9.043, 7.423, 7.159], [10.472, 8.083, 3.425], [7.391, 10.174, 2.025], [8.396, 4.689, 5.654]]}}, "structure_relaxed_by_dft": {"cubic_cell_side_angstrom": 10.456, "positions_angstrom": {"Al": [[7.43, 2.075, 10.407], [9.709, 5.192, 2.805], [8.124, 5.226, 10.314], [1.943, 0.65, 4.662], [9.444, 3.272, 8.556], [6.257, 7.658, 8.717]], "Hf": [[4.621, 8.756, 3.678], [1.62, 10.319, 1.548], [4.47, 5.195, 0.6], [5.602, 6.319, 5.618], [2.504, 8.565, 6.063], [9.703, 0.106, 5.632], [6.494, 0.98, 5.151], [0.956, 3.564, 5.787], [9.252, 2.322, 3.12], [1.483, 8.733, 9.079], [6.303, 3.841, 3.042], [8.451, 0.009, 8.478], [4.488, 1.291, 2.156], [4.781, 0.229, 7.859], [3.481, 5.751, 8.024], [0.964, 5.327, 0.335], [9.236, 8.027, 0.234], [3.985, 3.333, 5.437], [1.85, 2.937, 1.973], [5.978, 3.262, 8.177], [7.287, 6.882, 2.86]], "O": [[2.675, 8.736, 0.15], [2.759, 4.842, 1.708], [5.041, 6.983, 7.524], [0.544, 2.97, 7.746], [5.408, 9.24, 9.13], [6.109, 5.547, 1.829], [0.768, 6.333, 2.415], [2.868, 1.477, 0.773], [5.177, 6.95, 10.163], [1.186, 9.999, 5.945], [5.428, 10.001, 6.137], [5.655, 0.287, 0.855], [8.419, 0.465, 3.83], [1.582, 3.392, 10.299], [6.906, 5.318, 4.326], [6.501, 1.383, 8.945], [1.465, 7.336, 4.675], [1.095, 0.158, 9.894], [9.96, 5.401, 6.611], [8.155, 9.776, 0.066], [7.472, 6.278, 6.552], [7.072, 3.802, 10.041], [9.67, 4.623, 9.681], [7.769, 6.747, 9.417], [3.768, 1.904, 8.536], [0.436, 7.049, 9.939], [10.081, 0.517, 7.551], [8.799, 6.185, 1.236], [6.323, 7.797, 4.391], [0.175, 1.758, 4.79], [0.28, 8.804, 1.349], [9.807, 8.739, 8.712], [7.677, 1.757, 1.681], [2.722, 5.813, 9.859], [7.894, 0.564, 6.51], [8.239, 4.068, 2.463], [2.115, 3.982, 4.069], [9.907, 4.054, 4.364], [8.944, 1.855, 9.514], [2.472, 2.041, 5.819], [5.096, 2.342, 3.965], [2.623, 4.603, 6.587], [9.058, 6.469, 3.869], [9.479, 8.511, 5.553], [2.969, 9.72, 7.851], [5.381, 2.061, 6.559], [4.678, 4.44, 9.185], [4.953, 3.241, 1.52], [0.924, 9.905, 3.506], [5.222, 4.523, 6.674], [5.822, 0.037, 3.434], [6.113, 8.401, 1.943], [3.888, 7.323, 5.093], [0.15, 4.004, 1.858], [0.301, 1.499, 1.951], [3.324, 9.88, 4.725], [4.506, 4.962, 4.212], [2.629, 1.471, 3.188], [7.556, 2.815, 4.6], [3.818, 7.236, 2.42], [3.628, 9.804, 2.149], [2.094, 7.295, 7.647], [7.506, 8.639, 7.771], [7.974, 3.564, 7.476], [8.553, 8.483, 2.384]], "Zr": [[1.876, 1.842, 9.093], [2.697, 6.015, 3.564], [4.643, 8.78, 0.52], [9.047, 7.371, 7.162], [10.452, 8.065, 3.408], [7.384, 10.146, 2.019], [8.339, 4.599, 5.683]]}}, "run_times": ["melt and quench on the learned potential PET-MAD-S 1.6 (with VASP's single points, to correct its pressure), 6 runs (97 to 99 atoms): 5,259 to 10,462 s each on 4 vCPUs (AMD EPYC).", "r²SCAN+rVV10 relaxation in VASP, 6 runs (97 to 99 atoms): 235 to 561 s each on 16 vCPUs (AMD EPYC, Intel Xeon).", "r²SCAN response to a field in VASP, 4 runs (99 atoms): 1,189 to 1,551 s each on 16 vCPUs (AMD EPYC, Intel Xeon).", "r²SCAN+rVV10 force constants in VASP, 4 runs (99 atoms): 326 to 1,292 s each on 16 vCPUs (AMD EPYC, Intel Xeon).", "r²SCAN+rVV10 elastic constants in VASP, 6 runs (97 to 99 atoms): 775 to 1,375 s each on 16 vCPUs (AMD EPYC, Intel Xeon).", "HSE06 levels in VASP, 4 runs (99 atoms): 188 to 300 s each on 16 vCPUs (AMD EPYC, Intel Xeon).", "r²SCAN optical spectrum in VASP, 4 runs (99 atoms): 513 to 1,183 s each on 16 vCPUs (AMD EPYC, Intel Xeon)."]}